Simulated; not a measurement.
{"formula": "RbEuW2O8", "space_group": "C2/c", "property": "relaxed structure and formation energy", "method": {"name": "r²SCAN", "program": "dft", "known_error": "On oxides and halides in our tests, it missed measured formation enthalpies by 0.07 eV per atom and volumes by 1% on average. Its competing phases and elements may have used any of our builds. Put on one zero, their energies agreed within 0.13 meV per atom in nine of ten, but about one magnetic run in fifty ended in another state."}, "notes": ["The values with spin–orbit coupling rest on a further run, with no atom moved and the spins started along c. All the others leave it out.", "The hull is built from a list of measured and predicted phases of these elements, in the same method. Most of those were relaxed by a learned potential and then loosely by DFT, which in a few left the potential's cell as it was.", "In our tests the cohesive energies of 22 transition metals missed by 0.4 eV per atom on average, and a compound carries its elements' errors in proportion.", "A label such as O1 counts that element's sites, in the structure's order.", "The formation energy is relative to bcc Rb, distorted bcc Eu (antiferromagnetic in r²SCAN), bcc W and O₂ molecules.", "r²SCAN puts Eu's filled 4f levels too high, which narrows the gap of a compound of divalent Eu or closes it, and its volume can be 5% too small. It also binds trivalent Eu too weakly, by about 0.6 eV for each Eu atom beyond its usual error, in our test against measurement.", "Its gap is called direct or indirect in the zone of the magnetic cell, which is twice as large as the crystal's primitive cell and folds its bands.", "Beside the open 4f shell of trivalent Ce, Eu or Yb, the gap in r²SCAN usually opens at the 4f levels, and was 4 to 8 times too narrow in our tests on five oxides.", "r²SCAN can choose the wrong magnetic order, or give one to a crystal that really has none."], "caution": "Some of these results are doubtful; see the notes after them.", "structure": {"cell": {"a": 10.733, "b": 10.59, "c": 7.627, "beta": 130.47}, "sites": [["Rb", "4e", 0, 0.1978, 0.25], ["Eu", "4e", 0, 0.772, 0.25], ["W", "8f", 0.1938, 0.4991, 0.7319], ["O", "8f", 0.0246, 0.3937, 0.9736], ["O", "8f", 0.1305, 0.0778, 0.6943], ["O", "8f", 0.1879, 0.4297, 0.4374], ["O", "8f", 0.2287, 0.1566, 0.1344]], "relaxed_in": "r²SCAN", "before_relaxation": {"source": "a calculated one from the Materials Project", "space_group": "C2/c", "cell": {"a": 10.957, "b": 10.872, "c": 7.56, "beta": 129.78}, "sites": [["Rb", "4e", 0, 0.1999, 0.25], ["Eu", "4e", 0, 0.7742, 0.25], ["W", "8f", 0.1932, 0.4949, 0.7212], ["O", "8f", 0.022, 0.3932, 0.972], ["O", "8f", 0.1318, 0.0803, 0.6903], ["O", "8f", 0.187, 0.4345, 0.4409], ["O", "8f", 0.2247, 0.156, 0.1332]]}}, "values": {"formation_energy_eV_per_atom": -2.618, "energy_above_hull_meV_per_atom": 0, "cohesive_energy_eV_per_atom": 6.08, "band_gap_eV": 0.56, "gap_is_direct": true, "least_direct_gap_eV": 0.56, "density_g_per_cm3": 7.38, "volume_Å3_per_atom": 13.74, "magnetic_order": "antiferromagnetic", "kind_of_order_is_decided_in_this_method": true, "net_moment_μB_per_formula_unit": 0.0, "formation_energy_with_spin_orbit_eV_per_atom": -2.614, "band_gap_with_spin_orbit_eV": 0.58, "dimensions_of_bonding": 3, "is_polar": false, "nearest_neighbours_Å": {"W–O": 1.78, "Eu–O": 2.33, "Rb–O": 2.89}, "neighbours": {"Rb": "12 O at 2.89 to 3.38 Å [2 more O at 3.89 Å]", "Eu": "8 O (6 at 2.33 to 2.42 and 2 at 2.72 Å)", "W": "6 O at 1.78 to 2.32 Å [WO₆ octahedron, uneven bonds, angles 73 to 104°]", "O1": "2 W at 1.95 and 2.10 Å (107° apart), 1 Eu at 2.34 Å and 1 Rb at 3.09 Å", "O2": "1 W at 1.79 Å, 1 Eu at 2.33 Å and 2 Rb at 2.98 and 3.38 Å", "O3": "2 W at 1.78 and 2.32 Å (136° apart) and 2 Rb at 2.89 and 2.90 Å", "O4": "1 W at 1.83 Å, 2 Eu at 2.42 and 2.72 Å and 1 Rb at 3.13 Å"}, "shortest_distances_of_other_pairs_Å": {"W–W": 3.27, "Eu–W": 3.6, "Rb–W": 3.74, "Rb–Eu": 3.83}, "lowest_mixture_of_other_formulas": [{"formula": "Rb2W4O13", "space_group": "P1", "share_of_atoms": 0.396, "formation_energy_eV_per_atom": -2.375, "structure_is_by_analogy": true}, {"formula": "Eu2WO6", "space_group": "P2/c", "share_of_atoms": 0.375, "formation_energy_eV_per_atom": -2.924, "structure_is_by_analogy": true}, {"formula": "Rb2W2O7", "space_group": "P2_1/c", "share_of_atoms": 0.229, "formation_energy_eV_per_atom": -2.39, "structure_is_from": "the Materials Project"}], "energy_above_that_mixture_meV_per_atom": -33}, "notes_on_the_results": {"notes": ["DFT reaches this structure both by itself and after a learned potential has taken the relaxation's first steps. No distortion of lower symmetry was looked for, except any that an order of spins or orbitals brings, so the crystal may be unstable against one.", "Through its 8 O, Eu shares edges with 2 Eu and 2 W, and corners with 6 W. Through its 6 O, W shares edges with 1 Eu and 1 W, and corners with 3 Eu and 2 W (W–O–W 136°). That count leaves out Rb.", "Another structure of this formula, one built by analogy with a form of RbLaW₂O₈, in space group C2/m, lies 10 meV per atom above the crystal.", "Its Eu has a moment of about 6 μB, which marks it as trivalent, or nearly so. The real trivalent ion has no moment in its ground state, since its orbital moment, which is left out here, cancels its spin. r²SCAN also puts its one empty majority-spin 4f level at or just above the Fermi level, which closes any real gap or makes it far too narrow."]}, "run_times": {"relaxation_and_ground_state": ["The learned potential PET-OMat, first guess at the structure, which DFT may not use (24 atoms): 12 s on 4 vCPUs (AMD EPYC).", "r²SCAN single point, 2 runs (24 atoms, 3×3×3 k-mesh, spin-polarised): 47 s each on 4 vCPUs (Intel Xeon).", "r²SCAN single point, 14 runs (spin-polarised): from 19 s (24 atoms, 4×4×4 k-mesh, light settings) to 2.6 min (48 atoms, 64 k-points) on 16 vCPUs (Intel Xeon), summing to 15 min.", "r²SCAN relaxation, 5 runs (spin-polarised): from 22 s (24 atoms, 3×3×3 k-mesh, 7 steps) to 99 s (24 atoms, 128 k-points, 6 steps) on 16 vCPUs (Intel Xeon), summing to 5.2 min.", "r²SCAN relaxation (48 atoms, 32 k-points, spin-polarised, 2 steps): 15 min on 32 vCPUs (Intel Xeon).", "r²SCAN single point, 2 runs (48 atoms, 75 k-points, spin-polarised): 11 min each on 32 vCPUs (Intel Xeon).", "r²SCAN single point with band energies, 3 runs (48 atoms, spin-polarised): from 50 s (24 k-points, bands at 14 k-points) to 3.8 min (64 k-points, bands at 145 k-points) on 16 vCPUs, summing to 6.2 min.", "r²SCAN+SOC single point with band energies (48 atoms, 24 k-points, bands at 14 k-points): 4.6 min on 16 vCPUs (Intel Xeon).", "Together these used 28 vCPU-hours."]}}